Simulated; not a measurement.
{"material": "amorphous SiO₂/largely crystalline HfO₂ with an oxide layer of 75% Zr and 25% Pr", "family": "dipole layers between amorphous silica and largely crystalline hafnia", "design": {"dopant": "Pr", "codopant": "Zr", "share": 75}, "added_cations_1e14_per_cm2": {"Pr": 1.81, "Zr": 5.44}, "method": "Learned potentials made this structure. NEP89 quenched the two films, and PET-MAD relaxed them, and then, with every mass set to 25 u, melted the middle of the stack at 5000 K, held it at 3200 K for 4.5 ps, cooled it to 1400 K in 9 ps and then to 100 K, and relaxed it. r²SCAN in our DFT code at 500 eV (PAW, Γ point, dipole correction) then relaxed it for up to 12 steps, towards 0.12 eV/Å. Atoms tagged 0 stayed where the potentials put them, and those tagged 2 moved as one body. The undoped stacks' and crystalline oxides' values were calculated beforehand in our DFT code, with the same PAW files. A threshold shift is the vacuum step of a blank, which is the same stack with a layer of HfO₂, less this stack's. The learned potential is poor for open 4f shells, so it melted La in place of Pr, and only the DFT relaxation tells the two apart. There Pr is trivalent, with its 4f electrons held in the core, so their levels are left out of the gap.", "check_against_measurements": "This method missed its check: for six elements, differences between mean shifts were 0.32 V off, where 0.25 was allowed and predicting no change gives 0.44. That supports a large change's direction, and not its size. The other quantities are unchecked. No measured shift was compared for Pr. No measured shift was compared for Zr.", "limits": "There is no silicon channel, gate metal or fixed charge, and the layer was put at the interface by hand. The potentials have no explicit long-range electrostatics. PET-MAD's energies favour large dipoles more than r²SCAN's do, so it probably exaggerates differences between layers. The slab's free faces can set its gap. The melt's height is fixed by an assumed volume for each oxide, which the added thickness mostly repeats.", "note": "This is one small glass. Its step scatters from glass to glass by 0.6 to 1.2 V, depending on the layer, so only the mean of many is a prediction. A state's shares are as our DFT code divides it among the atoms, and another division would give other shares.", "caution": "Some of these results are doubtful; see the notes after them.", "zero_of_the_shifts": "The blank only adds HfO₂ to HfO₂, which should shift nothing, yet its vacuum step lies 0.26 ± 0.05 V from that of the stack with no layer, for an unknown cause. So the zero of these shifts is unsure by about that much, and those from the blank were mostly more negative than the measured ones.", "threshold_shift_of_all_cells_V": {"mean": -0.261, "standard_error": 0.068, "cells": 128, "mean_from_the_stack_with_no_layer": 0.004}, "r2SCAN": {"vacuum_step_hafnia_less_silica_eV": -0.781, "slab_gap_eV": 4.45, "highest_filled_state_shares": {"Si": 0.01, "O": 0.96, "Hf": 0.01, "Zr": 0.02, "Pr": 0.01}, "lowest_empty_state_shares": {"Si": 0.0, "O": 0.4, "Hf": 0.6, "Zr": 0.0, "Pr": 0.0}, "threshold_shift_V": -0.18, "largest_force_left_eV_per_angstrom": 0.066, "dopants": {"Pr": {"effective_coordination_number": 5.43, "oxygen_bond_angstrom": 2.421, "share_of_its_oxygens_on_Si": 0.5, "share_of_its_oxygens_on_Hf": 0.33}, "Zr": {"effective_coordination_number": 4.88, "oxygen_bond_angstrom": 2.059, "share_of_its_oxygens_on_Si": 0.33, "share_of_its_oxygens_on_Hf": 0.5}}, "Si_O_Si_bridges": 43, "oxygens_on_one_Si": 10, "O_O_bonds": 0}, "structure_from_the_learned_potentials": {"cell_angstrom": [10.5, 10.5, 29.0], "elements": "Si O Si O O Si Si O Si O O O O Si O Si O O O O Si O Si O O Si Si Si O O O O Si O O Si O O O Si O O O Si O Si O O O O O O O Si Si O O O O O O O Si Si Si O Si O O Si O O Hf Hf Hf Hf Hf O O O Hf Hf O Hf Hf O O O O O O Hf O O O O O O Hf Hf O Hf O O O O O O Hf O O O Hf O Hf O Hf Hf O O O O O Hf O Hf O O O O O Hf Hf O Hf Hf O O O O O O O O O Zr O O Zr O O Zr O Zr Zr O Zr O O O O O O O Pr Pr O", "tags": "11110010100100000000010111100001010100101010001010110011000111111111001122212222211122112112121211111212111212122212112122121212122112212111212211111111111111111111111", "positions_angstrom": [[7.271, 4.819, 8.975], [4.429, 3.28, 11.758], [0.59, 1.876, 11.077], [4.357, 5.65, 15.867], [0.617, 8.298, 5.616], [5.634, 7.336, 8.296], [6.091, 3.393, 11.54], [6.863, 6.361, 8.746], [0.25, 9.509, 12.113], [8.092, 10.269, 7.692], [0.619, 5.64, 5.751], [4.918, 7.608, 9.709], [3.835, 1.949, 5.125], [0.667, 4.243, 6.582], [4.625, 6.351, 7.47], [8.202, 0.136, 6.098], [4.425, 3.103, 7.367], [7.179, 9.641, 5.286], [0.771, 4.534, 8.18], [8.822, 2.155, 8.326], [4.677, 1.736, 8.205], [6.274, 4.065, 10.054], [8.435, 2.931, 6.959], [2.8, 9.904, 9.403], [6.692, 4.154, 12.816], [3.787, 6.972, 10.694], [3.444, 2.159, 11.091], [1.352, 7.004, 6.212], [7.817, 1.752, 5.975], [5.42, 7.312, 5.124], [9.778, 3.491, 6.259], [0.513, 9.195, 10.48], [3.579, 0.453, 5.768], [6.466, 1.836, 11.572], [2.006, 3.444, 6.149], [3.809, 9.937, 10.667], [9.753, 10.49, 5.617], [1.272, 7.04, 7.845], [3.43, 8.509, 11.396], [5.799, 8.831, 5.69], [3.457, 0.648, 11.71], [2.869, 7.014, 5.663], [1.976, 2.722, 11.381], [7.788, 0.97, 8.74], [6.238, 1.427, 8.529], [0.658, 9.84, 6.113], [8.675, 4.846, 9.72], [2.009, 0.063, 5.559], [0.43, 5.72, 10.37], [0.725, 9.852, 7.722], [7.924, 0.315, 10.22], [9.329, 9.002, 12.686], [3.978, 0.544, 7.346], [3.627, 3.347, 5.971], [2.806, 6.122, 15.925], [0.813, 1.144, 9.634], [5.976, 8.555, 7.283], [4.214, 4.76, 5.372], [7.401, 4.099, 7.482], [2.047, 4.742, 16.498], [2.403, 6.4, 14.378], [3.869, 1.998, 9.565], [9.774, 4.688, 10.885], [1.31, 5.874, 9.021], [6.668, 0.254, 11.282], [4.028, 6.296, 12.117], [1.168, 10.096, 9.274], [2.526, 7.521, 16.682], [4.566, 9.791, 5.208], [4.319, 6.324, 5.868], [10.029, 3.072, 10.973], [2.77, 6.163, 9.724], [6.858, 4.443, 22.344], [9.446, 2.69, 23.443], [4.195, 9.692, 23.435], [2.322, 4.454, 18.586], [9.448, 9.69, 23.44], [8.299, 0.943, 23.868], [5.449, 6.191, 21.86], [2.727, 6.192, 22.055], [1.612, 4.443, 22.347], [5.466, 6.372, 19.684], [9.268, 3.989, 19.261], [10.414, 2.434, 19.804], [9.445, 6.189, 23.442], [5.489, 4.446, 23.819], [7.042, 4.883, 15.809], [1.222, 4.365, 20.266], [0.239, 7.945, 23.809], [3.743, 3.03, 18.657], [9.408, 0.797, 19.531], [1.612, 7.943, 22.339], [3.251, 9.726, 14.531], [8.297, 4.443, 23.871], [4.53, 2.089, 14.701], [0.238, 4.438, 23.816], [9.508, 4.268, 15.494], [1.455, 0.953, 20.127], [2.557, 7.763, 18.732], [2.675, 1.09, 18.297], [4.264, 0.805, 19.616], [6.861, 7.938, 22.34], [1.074, 6.209, 18.483], [2.724, 2.695, 22.059], [6.69, 1.031, 20.291], [3.636, 5.901, 19.021], [4.078, 0.253, 17.113], [0.2, 2.685, 21.861], [5.587, 2.602, 19.583], [7.979, 6.189, 22.049], [6.765, 7.926, 20.165], [5.446, 2.701, 21.859], [6.862, 0.943, 22.341], [2.724, 9.694, 22.047], [0.062, 9.63, 19.62], [5.488, 0.944, 23.808], [7.98, 7.942, 18.24], [5.62, 9.85, 19.723], [8.298, 7.936, 23.868], [9.412, 7.865, 19.793], [7.974, 2.694, 22.054], [3.048, 7.946, 23.866], [6.844, 0.077, 15.419], [4.195, 2.694, 23.445], [1.427, 8.077, 20.3], [1.609, 0.942, 22.341], [6.757, 2.827, 17.995], [3.048, 0.941, 23.866], [7.62, 6.867, 14.071], [0.197, 9.694, 21.855], [5.489, 7.943, 23.812], [6.19, 6.748, 15.77], [8.21, 4.013, 17.31], [3.048, 4.446, 23.876], [4.197, 6.193, 23.445], [10.08, 5.922, 19.694], [5.448, 9.688, 21.852], [1.566, 3.109, 14.311], [6.948, 9.81, 18.209], [6.233, 4.522, 20.127], [0.204, 6.188, 21.862], [9.564, 9.345, 17.742], [0.238, 0.938, 23.815], [7.971, 9.69, 22.058], [7.658, 8.149, 16.197], [7.93, 9.066, 14.133], [5.14, 7.98, 14.538], [1.72, 9.636, 18.263], [0.654, 2.999, 15.951], [1.362, 8.847, 13.099], [9.36, 5.116, 12.368], [8.309, 0.294, 16.866], [6.791, 9.95, 12.654], [8.209, 4.998, 13.979], [4.787, 0.293, 15.311], [4.293, 8.286, 19.52], [3.368, 7.976, 13.494], [1.549, 1.156, 16.378], [9.364, 10.116, 15.206], [6.16, 6.808, 17.849], [1.145, 2.785, 18.168], [8.698, 6.006, 18.087], [9.18, 2.16, 16.866], [5.394, 10.129, 10.425], [3.627, 3.953, 13.996], [1.136, 9.573, 15.694], [0.295, 0.693, 12.153]]}, "structure_after_r2SCAN": {"cell_angstrom": [10.5, 10.5, 29.0], "elements": "Si O Si O O Si Si O Si O O O O Si O Si O O O O Si O Si O O Si Si Si O O O O Si O O Si O O O Si O O O Si O Si O O O O O O O Si Si O O O O O O O Si Si Si O Si O O Si O O Hf Hf Hf Hf Hf O O O Hf Hf O Hf Hf O O O O O O Hf O O O O O O Hf Hf O Hf O O O O O O Hf O O O Hf O Hf O Hf Hf O O O O O Hf O Hf O O O O O Hf Hf O Hf Hf O O O O O O O O O Zr O O Zr O O Zr O Zr Zr O Zr O O O O O O O Pr Pr O", "tags": "11110010100100000000010111100001010100101010001010110011000111111111001122212222211122112112121211111212111212122212112122121212122112212111212211111111111111111111111", "positions_angstrom": [[7.256, 4.826, 8.948], [4.336, 3.381, 11.654], [0.514, 2.002, 11.057], [3.943, 5.944, 15.546], [0.617, 8.298, 5.616], [5.634, 7.336, 8.296], [5.986, 3.465, 11.445], [6.863, 6.361, 8.746], [-0.059, 9.668, 11.999], [8.092, 10.269, 7.692], [0.619, 5.64, 5.751], [4.907, 7.592, 9.713], [3.835, 1.949, 5.125], [0.667, 4.243, 6.582], [4.625, 6.351, 7.47], [8.202, 0.136, 6.098], [4.425, 3.103, 7.367], [7.179, 9.641, 5.286], [0.771, 4.534, 8.18], [8.822, 2.155, 8.326], [4.677, 1.736, 8.205], [6.204, 4.091, 9.956], [8.435, 2.931, 6.959], [2.666, 9.961, 9.382], [6.61, 4.267, 12.661], [3.749, 6.973, 10.675], [3.412, 2.174, 11.066], [1.352, 7.004, 6.212], [7.817, 1.752, 5.975], [5.42, 7.312, 5.124], [9.778, 3.491, 6.259], [0.282, 9.328, 10.401], [3.579, 0.453, 5.768], [6.328, 1.901, 11.437], [2.006, 3.444, 6.149], [3.731, 9.973, 10.578], [9.753, 10.49, 5.617], [1.272, 7.04, 7.845], [3.343, 8.54, 11.302], [5.799, 8.831, 5.69], [3.443, 0.657, 11.675], [2.869, 7.014, 5.663], [1.952, 2.745, 11.394], [7.788, 0.97, 8.74], [6.238, 1.427, 8.529], [0.658, 9.84, 6.113], [8.669, 4.859, 9.66], [2.009, 0.063, 5.559], [0.404, 5.819, 10.342], [0.725, 9.852, 7.722], [7.86, 0.326, 10.222], [9.01, 9.213, 12.55], [3.978, 0.544, 7.346], [3.627, 3.347, 5.971], [2.393, 6.421, 15.636], [0.747, 1.268, 9.609], [5.976, 8.555, 7.283], [4.214, 4.76, 5.372], [7.401, 4.099, 7.482], [1.614, 5.092, 16.24], [1.988, 6.63, 14.084], [3.822, 1.994, 9.538], [9.714, 4.837, 10.876], [1.305, 5.879, 9.006], [6.501, 0.321, 11.146], [3.883, 6.311, 12.112], [1.054, 10.202, 9.262], [2.12, 7.858, 16.338], [4.566, 9.791, 5.208], [4.319, 6.324, 5.868], [10.016, 3.242, 11.03], [2.774, 6.128, 9.688], [6.326, 4.887, 22.022], [8.914, 3.134, 23.12], [3.663, 10.136, 23.113], [1.839, 4.863, 18.308], [8.916, 10.133, 23.118], [7.767, 1.387, 23.546], [4.917, 6.635, 21.537], [2.196, 6.636, 21.733], [1.08, 4.887, 22.024], [4.965, 6.801, 19.378], [8.77, 4.41, 19.0], [9.914, 2.847, 19.484], [8.913, 6.632, 23.12], [4.958, 4.889, 23.497], [6.636, 5.204, 15.541], [0.708, 4.803, 19.958], [-0.293, 8.389, 23.486], [3.266, 3.446, 18.345], [8.915, 1.218, 19.133], [1.08, 8.387, 22.017], [2.851, 10.038, 14.381], [7.766, 4.887, 23.548], [4.064, 2.433, 14.39], [-0.294, 4.882, 23.494], [9.147, 4.757, 15.368], [0.936, 1.359, 19.812], [2.077, 8.165, 18.402], [2.221, 1.52, 18.006], [3.746, 1.238, 19.369], [6.329, 8.382, 22.018], [0.588, 6.622, 18.156], [2.193, 3.139, 21.736], [6.187, 1.459, 19.966], [3.148, 6.311, 18.711], [3.685, 0.692, 16.881], [-0.332, 3.129, 21.538], [5.093, 3.035, 19.275], [7.448, 6.633, 21.726], [6.255, 8.368, 19.854], [4.914, 3.145, 21.537], [6.33, 1.387, 22.018], [2.193, 10.137, 21.725], [-0.413, 10.048, 19.303], [4.956, 1.388, 23.485], [7.508, 8.361, 17.984], [5.113, 10.287, 19.386], [7.767, 8.379, 23.546], [8.921, 8.295, 19.533], [7.442, 3.138, 21.732], [2.516, 8.39, 23.544], [6.454, 0.465, 15.18], [3.664, 3.138, 23.123], [0.944, 8.498, 19.968], [1.077, 1.386, 22.019], [6.299, 3.211, 17.712], [2.516, 1.385, 23.544], [7.221, 7.175, 13.827], [-0.335, 10.138, 21.533], [4.957, 8.387, 23.489], [5.779, 7.046, 15.511], [7.764, 4.411, 17.072], [2.516, 4.89, 23.554], [3.665, 6.637, 23.122], [9.607, 6.358, 19.392], [4.916, 10.132, 21.53], [1.034, 3.564, 13.996], [6.486, 10.219, 17.909], [5.736, 4.952, 19.816], [-0.328, 6.632, 21.54], [9.112, 9.719, 17.468], [-0.293, 1.382, 23.492], [7.439, 10.134, 21.736], [7.247, 8.473, 15.94], [7.582, 9.346, 14.009], [4.771, 8.352, 14.351], [1.262, 10.033, 17.924], [0.222, 3.394, 15.679], [1.044, 9.01, 12.978], [9.216, 5.398, 12.279], [7.88, 0.73, 16.636], [6.411, 10.051, 12.521], [7.932, 5.349, 13.796], [4.389, 0.687, 15.066], [3.806, 8.705, 19.176], [3.002, 8.279, 13.389], [1.156, 1.571, 16.09], [8.972, 10.502, 15.001], [5.692, 7.185, 17.557], [0.674, 3.191, 17.886], [8.227, 6.432, 17.821], [8.738, 2.592, 16.57], [5.285, 10.171, 10.217], [3.135, 4.327, 13.585], [0.718, 9.959, 15.472], [0.099, 0.832, 12.091]]}, "notes_on_the_results": {"known_limit": "Where our DFT code holds a lanthanide's 4f shell in the core, it uses pslibrary's PAW files with an added f projector. That projector was set by agreement with VASP, so a repeat in VASP isn't wholly independent. "}, "run_times": ["melt and quench of 2 cells with the learned potential PET-MAD, 64 runs (167 atoms): 2,138 to 7,939 s each on 4 vCPUs (AMD EPYC, Intel Xeon).", "r²SCAN relaxation in our DFT code, 128 runs (167 atoms): 136 to 1,283 s each on 16 vCPUs (AMD EPYC, Intel Xeon).", "HSE06 single point in our DFT code, 4 runs (167 atoms): 531 to 1,352 s each on 16 vCPUs (AMD EPYC, Intel Xeon)."]}